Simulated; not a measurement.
{"formula": "Zn2NiF6", "space_group": "C2/m", "property": "relaxed structure and formation energy", "method": {"name": "r²SCAN+U (U = 2.4 eV on Ni)", "program": "dft", "known_error": "On oxides and halides with a U in our tests, it missed measured formation enthalpies by 0.03 eV per atom and volumes by 1% on average. Its competing phases and elements may have used any of our builds. Put on one zero, their energies agreed within 0.13 meV per atom in nine of ten, but about one magnetic run in fifty ended in another state."}, "notes": ["A learned potential took the relaxation's first steps, and DFT finished it. No distortion of lower symmetry was looked for, except any that an order of spins or orbitals brings, so the crystal may be unstable against one.", "The hull is built from a list of measured and predicted phases of these elements, in the same method. Most of those were relaxed by a learned potential and then loosely by DFT, which in a few left the potential's cell as it was.", "The energies of the metals with a U, and of O₂, F₂ and Cl₂, each have a shift that is fitted to measured formation enthalpies.", "In our tests on fluorides of Cr and Co, the method favoured the metal's higher valence by about 0.2 eV per metal atom, which bears on the energy above the hull.", "A label such as F1 counts that element's sites, in the structure's order.", "The formation energy is relative to hcp Zn, Ni's fitted energy and F₂'s fitted energy.", "Our list of phases has no other structure of this formula, so none was compared.", "Its gap is called direct or indirect in the zone of the magnetic cell, which is twice as large as the crystal's primitive cell and folds its bands.", "In our tests on five chlorides and bromides, the gap in r²SCAN with a U was up to 1.5 eV too narrow. We have tested no fluoride, whose gap may be several eV too narrow.", "r²SCAN+U can choose the wrong magnetic order, or give one to a crystal that really has none."], "values": {"formation_energy_eV_per_atom": -2.401, "energy_above_hull_meV_per_atom": 105, "band_gap_eV": 4.35, "gap_is_direct": false, "least_direct_gap_eV": 4.37, "density_g_per_cm3": 4.66, "volume_Å3_per_atom": 12.03, "magnetic_order": "antiferromagnetic", "kind_of_order_is_decided_in_this_method": true, "net_moment_μB_per_formula_unit": 0.0, "dimensions_of_bonding": 3, "is_polar": false, "nearest_neighbours_Å": {"Zn–F": 1.89, "Ni–F": 1.95}, "neighbours": {"Zn": "6 F at 1.89 to 2.29 Å [ZnF₆ octahedron, uneven bonds, angles 74 to 112°]", "Ni": "6 F (2 at 1.95 and 4 at 2.20 Å, the nearest two 180° apart) [NiF₆ octahedron, uneven bonds, angles 68 to 112°]", "F1": "1 Ni at 1.95 Å and 2 Zn at 1.97 and 2.19 Å", "F2": "3 Zn (2 at 1.89 and 1 at 2.29 Å, the nearest two 148° apart)", "F3": "1 Zn at 1.99 Å and 2 Ni at 2.20 Å"}, "shortest_distances_of_other_pairs_Å": {"Zn–Zn": 3.21, "Zn–Ni": 3.55, "Ni–Ni": 3.64}, "lowest_mixture_of_other_formulas": [{"formula": "ZnF2", "space_group": "P4_2/mnm", "share_of_atoms": 0.667, "formation_energy_eV_per_atom": -2.605, "structure_is_from": "the Materials Project"}, {"formula": "NiF2", "space_group": "P4_2/mnm", "share_of_atoms": 0.333, "formation_energy_eV_per_atom": -2.309, "structure_is_from": "the Materials Project"}], "energy_above_that_mixture_meV_per_atom": 105}, "structure": {"cell": {"a": 10.172, "b": 3.637, "c": 6.538, "beta": 116.48}, "sites": [["Zn", "4i", 0.1759, 0, 0.6377], ["Ni", "2a", 0, 0, 0], ["F", "4i", 0.0062, 0, 0.7067], ["F", "4i", 0.297, 0, 0.4146], ["F", "4i", 0.3652, 0, 0.9208]], "relaxed_in": "r²SCAN+U (U = 2.4 eV on Ni)", "before_relaxation": {"source": "a calculated one from the Alexandria database", "space_group": "C2/m", "cell": {"a": 10.391, "b": 3.681, "c": 6.661, "beta": 116.44}, "sites": [["Zn", "4i", 0.1757, 0, 0.6405], ["Ni", "2a", 0, 0, 0], ["F", "4i", 0.0078, 0, 0.7097], ["F", "4i", 0.2982, 0, 0.4165], ["F", "4i", 0.3659, 0, 0.9195]]}}, "notes_on_the_results": {"notes": ["Through its 6 F, Zn shares edges with 3 Zn, and corners with 2 Zn (Zn–F–Zn 148°) and 4 Ni. Through its 6 F, Ni shares edges with 2 Ni, and corners with 8 Zn.", "Occupations of the d shells' natural orbitals, out of 1 for each spin, with U = 2.4 eV on Ni: Ni, majority 1.00 × 4, 0.99 and minority 1.00 × 3, 0.11, 0.07."]}, "run_times": {"relaxation_and_ground_state": ["The learned potential PET-OMat, first guess at the structure, which DFT may not use (9 atoms): 10 s on 4 vCPUs (AMD EPYC).", "r²SCAN+U single point, 12 runs: from 5 s (9 atoms, 60 k-points, light settings) to 14 s (18 atoms, 36 k-points, spin-polarised, light settings) on 4 vCPUs (AMD EPYC), summing to 1.7 min.", "r²SCAN+U single point, 4 runs (spin-polarised): from 11 s (9 atoms, 384 k-points) to 26 s (18 atoms, 200 k-points) on 16 vCPUs (AMD EPYC), summing to 60 s.", "r²SCAN+U relaxation (9 atoms, 100 k-points, spin-polarised, 7 steps): 10 s on 16 vCPUs (AMD EPYC).", "r²SCAN+U single point with band energies, 3 runs (18 atoms, 200 k-points, spin-polarised): from 25 s (bands at 30 k-points) to 37 s (bands at 190 k-points) on 16 vCPUs (AMD EPYC), summing to 88 s.", "Together these used 50 vCPU-minutes."]}}